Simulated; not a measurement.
{"formula": "Sc(SO4)(OH)", "space_group": "C2/c", "property": "relaxed structure and formation energy", "method": {"name": "r²SCAN", "program": "dft", "known_error": "On oxides and halides in our tests, it missed measured formation enthalpies by 0.07 eV per atom and volumes by 1% on average. Its competing phases and elements may have used any of our builds. Put on one zero, their energies agreed within 0.13 meV per atom in nine of ten, but about one magnetic run in fifty ended in another state."}, "notes": ["A learned potential took the relaxation's first steps, and DFT finished it. No distortion of lower symmetry was looked for, except any that an order of spins or orbitals brings, so the crystal may be unstable against one.", "The hull is built from a list of measured and predicted phases of these elements, in the same method. Most of those were relaxed by a learned potential and then loosely by DFT, which in a few left the potential's cell as it was.", "In our tests the cohesive energies of 22 transition metals missed by 0.4 eV per atom on average, and a compound carries its elements' errors in proportion.", "A label such as O1 counts that element's sites, in the structure's order.", "Our list of phases has no other structure of this formula, so none was compared.", "The gap in r²SCAN is typically 20 to 30% too narrow, by our tests."], "structure": {"cell": {"a": 7.676, "b": 7.349, "c": 7.673, "beta": 119.42}, "sites": [["Sc", "4c", 0.25, 0.25, 0], ["H", "4e", 0, 0.5176, 0.25], ["S", "4e", 0, 0.1325, 0.25], ["O", "4e", 0, 0.6494, 0.25], ["O", "8f", 0.0895, 0.251, 0.161], ["O", "8f", 0.1555, 0.0165, 0.4065]], "relaxed_in": "r²SCAN", "before_relaxation": {"source": "a guess, made by putting other elements into another crystal's structure, and relaxing or resizing it with learned potentials", "space_group": "C2/c", "cell": {"a": 7.665, "b": 7.406, "c": 7.689, "beta": 119.32}, "sites": [["Sc", "4c", 0.25, 0.25, 0], ["H", "4e", 0, 0.519, 0.25], ["S", "4e", 0, 0.1301, 0.25], ["O", "4e", 0, 0.6496, 0.25], ["O", "8f", 0.0847, 0.2476, 0.1562], ["O", "8f", 0.1581, 0.0146, 0.4029]]}}, "values": {"formation_energy_eV_per_atom": -2.203, "energy_above_hull_meV_per_atom": 0, "cohesive_energy_eV_per_atom": 5.14, "band_gap_eV": 5.16, "gap_is_direct": false, "least_direct_gap_eV": 5.3, "density_g_per_cm3": 2.78, "volume_Å3_per_atom": 11.78, "magnetic_order": "none", "dimensions_of_bonding": 3, "is_polar": false, "nearest_neighbours_Å": {"H–O": 0.97, "S–O": 1.47, "Sc–O": 2.07}, "neighbours": {"Sc": "6 O (2 at 2.07, 2 at 2.09 and 2 at 2.13 Å) [ScO₆ octahedron]", "H": "1 O at 0.97 Å, facing 2 O at 2.29 Å (O–H···O 149°)", "S": "4 O (2 at 1.47 and 2 at 1.48 Å)", "O1": "1 H at 0.97 Å and 2 Sc at 2.07 Å (Sc–O–Sc 138°)", "O2": "1 S at 1.47 Å and 1 Sc at 2.13 Å (S–O–Sc 143°)", "O3": "1 S at 1.48 Å and 1 Sc at 2.09 Å (S–O–Sc 146°)"}, "shortest_distances_of_other_pairs_Å": {"Sc–Sc": 3.87}, "lowest_mixture_of_other_formulas": [{"formula": "Sc2(SO4)3", "space_group": "R-3c", "share_of_atoms": 0.708, "formation_energy_eV_per_atom": -2.247, "structure_is_from": "the Materials Project"}, {"formula": "Sc(OH)3", "space_group": "R-3", "share_of_atoms": 0.292, "formation_energy_eV_per_atom": -2.062, "structure_is_from": "the Materials Project"}], "energy_above_that_mixture_meV_per_atom": -10}, "notes_on_the_results": {"notes": ["Through its 6 O, Sc shares corners with 2 Sc (Sc–O–Sc 138°) and 4 S. Through its 4 O, S shares corners with 4 Sc.", "The formation energy is relative to hcp Sc (ferromagnetic in r²SCAN, unlike the real metal; the moments lower that metal by about 40 meV per Sc atom), H₂ molecules, orthorhombic S₈ and O₂ molecules.", "The relaxed crystal is itself among the listed phases, one built by analogy with a form of AlHSO₅.", "No moments survive from a start with parallel spins.", "The band gap is indirect, from the zone-boundary point k = (0.5, 0.5, −0.5) to Γ. The least direct gap lies at Γ. Here k is in the reciprocal axes of the conventional cell."]}, "run_times": {"relaxation_and_ground_state": ["The learned potential PET-MAD, first guess at the structure, which DFT may not use (16 atoms): 17 s on 4 vCPUs (AMD EPYC).", "r²SCAN single point (16 atoms, 45 k-points, spin-polarised): 16 s on 4 vCPUs (Intel Xeon).", "r²SCAN single point (16 atoms, 243 k-points): 10 s on 16 vCPUs (Intel Xeon).", "r²SCAN relaxation (16 atoms, 45 k-points, 5 steps): 4 s on 16 vCPUs (AMD EPYC).", "r²SCAN single point with band energies (16 atoms, 45 k-points, bands at 109 k-points): 20 s on 16 vCPUs (AMD EPYC).", "r²SCAN single point with band energies, 2 runs (16 atoms, 45 k-points): 6 s (bands at 15 k-points) and 16 s (bands at 42 k-points) on 4 vCPUs.", "Together these used 13 vCPU-minutes."]}}